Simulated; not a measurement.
{"formula": "Sr4N2F5", "space_group": "Immm", "property": "orbital make-up of the electronic states", "method": {"name": "r²SCAN, with Löwdin's projections of the states", "program": "our DFT code", "known_error": "In our tests on 61 crystals, our DFT code and VASP agreed within 0.05 eV on a centre and 1 point on a share nine times in ten, but another choice of orbitals often changes a share by 10 to 60% of itself, and typically moves a centre by 0.1 eV, or by 0.3 for an early metal's d and 0.7 for a metal's p."}, "notes": ["Our DFT code projects the states on free atoms' orbitals, made orthogonal by Löwdin's method, and our own script averages over energy, so counts and shares are approximate.", "A shell's centre is the mean energy of the middle 80% of its filled states, over all its element's atoms, and its marks are the means around their 10% and 90% points. Its count includes its share of the bonds, so a formally empty shell has one too.", "What a shell has below the lowest energy that is counted, as in the 2s bands of N, O and F, is left out, so its count can be short.", "Energies are from the Fermi level, and states are counted down to −12 eV. A shell may have gaps between its marks, so its centre is a mean and needn't be a level. Weight in a distant band can pull a mark far out, and the centre too.", "Densities of states are of both spins, and are converged to about 5%, except beside narrow peaks and in dips. Those at the Fermi level are averaged over about 0.1 eV, so beside a steep edge they take in its tail.", "The rest of the states lies in shells that aren't named, such as most elements' outer s, or in no orbital, as between the atoms. Most metals' empty p shells aren't projected on, so their neighbours' counts and shares take in part of that weight.", "The empty d shell of Sr is projected on for the shares, and not for the counts.", "The d shell of Sr is wide enough to take in part of the neighbours' states, so its weight at the Fermi level can be too high.", "The remaining notes are on the crystal's structure and ground state.", "Without a U, r²SCAN can turn an insulating oxide or halide with moments into a metal.", "r²SCAN can give a metal moments that are too large, or that the real one lacks, and can choose the wrong order."], "caution": "The crystal's structure or ground state is in some doubt; see the notes after the results.", "structure": {"cell": {"a": 3.741, "b": 6.854, "c": 14.886}, "sites": [["Sr", "4g", 0, 0.2577, 0], ["Sr", "4i", 0, 0, 0.2939], ["N", "4i", 0, 0, 0.4549], ["F", "2b", 0, 0.5, 0.5], ["F", "8l", 0, 0.2579, 0.1757]], "relaxed_in": "r²SCAN", "starting_structure": "a calculated one from the Alexandria database"}, "values": {"filled_shells": {"N 2p": {"electrons_per_atom": 4.0, "centre_eV": -4.39, "lower_mark_eV": -7.4, "upper_mark_eV": -0.5}, "F 2p": {"electrons_per_atom": 5.8, "centre_eV": -6.73, "lower_mark_eV": -7.2, "upper_mark_eV": -6.2}}, "states_at_the_fermi_level_per_eV_per_atom": 0.15, "mean_states_per_eV_per_atom_in_ranges_from_the_fermi_level": {"−1.5 to 0 eV": 0.18, "−0.3 to 0 eV": 0.16, "0 to 0.3 eV": 0.14, "0 to 1.5 eV": 0.071}, "shares_at_the_fermi_level_percent": {"N 2p": 63, "Sr 4d": 32, "F 2p": 3, "the rest": 2}, "states_at_the_fermi_level_per_eV_per_atom_of_its_element": {"Sr 4d": 0.13, "N 2p": 0.52, "F 2p": 0.009}}, "ground_state": {"method": "r²SCAN", "program": "our DFT code", "energy_above_hull_meV_per_atom": 107, "magnetic_order": "ferromagnetic", "kind_of_order_is_decided_in_this_method": false}, "notes_on_the_results": {"notes": ["Within 1.5 eV of the Fermi level the density of states, per eV and atom and averaged over about 0.1 eV, is highest (0.30) at −0.70 eV. It stays above half of that from −1.33 to −0.38 eV. Unaveraged, it is under 0.002, as in a gap or a very light band, from about +0.63 to +1.13 eV.", "The remaining notes are on the crystal's structure and ground state.", "The magnetic order is undecided, since the lowest states are too close to rank with confidence."]}, "run_times": {"this_property": ["Our DFT code, r²SCAN single point with density of states, 2 runs (11 atoms, 10×10×10 k-mesh, 18×18×18 k-mesh for the density of states, spin-polarised): 2.1 to 2.2 min each on 16 vCPUs (AMD EPYC).", "Of these, the runs added for the analysis of the shells (methods run: r²SCAN) used 33 vCPU-minutes.", "Of these, the runs added for the analysis of the Fermi level (methods run: r²SCAN) used 35 vCPU-minutes.", "A calculation may also rest on runs that weren't added for it."]}}